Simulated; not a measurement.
{"material": "amorphous Si₇₅H₁₆O₉ at 2.196 g/cm³", "family": "covalent amorphous films", "design": {"base": "Si", "second": "O", "second_percent": 9, "third": "H", "third_percent": 16, "fourth": null, "fourth_percent": 0, "packing": 96}, "nominal_atomic_percent": {"H": 16.0, "O": 9.0, "Si": 75.0}, "method": "Learned potentials (NEPs) cooled 6 melts of about 112 atoms (starting temperature 2400 to 2900 K) at 5.4 to 24 K/ps, at the design's density. Of several coolings of each, the amorphous one of lowest energy was annealed by the learned potential PET-MAD. The amorphous ones were 6 from NEP89. r²SCAN+rVV10 then relaxed each glass's atoms at 0 K. Springs hindered gas molecules from forming while it was hot, and O from bonding to C or H. The density is an input. So fast a quench leaves far more dangling bonds than a real film has, and the composition may really crystallise or unmix. VASP then calculated the cells in r²SCAN+rVV10 at one k-point, without spin. A cell counts as relaxed if no force is over 0.15 eV/Å. A learned potential proposes how the ions follow a strain or a field, and directions in which it slides are pinned. That can leave one cell's modulus a fifth too high. The moduli are Voigt's averages, an upper bound. Neighbours are counted within 0.4 Å of the sum of their covalent radii but not across four-membered rings, and their means are over the atoms other than hydrogen. The mean bond length averages each kind of bond's median, and leaves out bonds to hydrogen. The formation energy is from the elements' crystals and molecules, whose runs had their own cutoff and k-meshes, with no correction. The electrons' responses are plain r²SCAN's. The spectrum is of independent electrons on a finer mesh, with the empty bands raised by HSE06's shift. The index is at 633 nm, from ε∞ in a finite field, with that spectrum's dispersion. A defect's absorption can pull a cell's index below √ε∞.", "check_against_measurements": {"summary": "Against measurements on deposited films, at their measured densities, this method's mean error, and its root-mean-square error in a change, were: Young's modulus 15% high and 31% (9 cases, and 4 with no value); index 31% high and 76% (10 cases, and 7 with no value); dielectric constant κ 4% low and 23% (13 cases, and 1 with no value). Over amorphous materials of all sorts, they were 1% high and 2% for 50 bond lengths, and 1% high and 13% for 53 coordination numbers. The index did no better than predicting no change. No formation energy or thermal conductivity was compared.", "properties": {"Young's modulus": {"bar": "missed, with an error in a change of 31%, against a bar of 22% and 143% for predicting no change", "least_change_taken_as_resolved": "37%"}, "dielectric constant κ": {"bar": "missed, with an error in a change of 23%, against a bar of 15% and 40% for predicting no change", "least_change_taken_as_resolved": "27%"}, "mean bond length": {"bar": "missed, with an error in a change of 2.7% among films, against a bar of 2% and 22% for predicting no change", "least_change_taken_as_resolved": "4%"}, "mean coordination number": {"bar": "missed, with an error in a change of 13% (15% among films), against a bar of 10% and 69% for predicting no change", "least_change_taken_as_resolved": "17%"}}, "failed": {"refractive index": "an error in a change of 76%, against a bar of 3.5% and 18% for predicting no change"}}, "caution": "Some of these results are doubtful; see the notes after them.", "density_g_per_cm3": {"mean": 2.196, "standard_error": 0.0, "cells": 6}, "youngs_modulus_gpa": {"mean": 93.044, "standard_error": 2.004, "cells": 6}, "refractive_index": {"mean": 3.602, "standard_error": 0.069, "cells": 3}, "static_dielectric_constant": {"mean": 11.986, "standard_error": 0.434, "cells": 3}, "mean_coordination": {"mean": 3.775, "standard_error": 0.011, "cells": 6}, "mean_bond_length_angstrom": {"mean": 2.265, "standard_error": 0.002, "cells": 6}, "formation_energy_ev_per_atom": {"mean": -0.173, "standard_error": 0.006, "cells": 6}, "pressure_gpa": {"mean": 1.26, "standard_error": 0.212, "cells": 6}, "reuss_lower_bound_on_youngs_modulus_gpa": 89.973, "neighbours": {"H": {"Si": {"number": 1.009, "median_distance_angstrom": 1.489}}, "O": {"Si": {"number": 2.0, "median_distance_angstrom": 1.634}}, "Si": {"H": {"number": 0.216, "median_distance_angstrom": 1.489}, "O": {"number": 0.238, "median_distance_angstrom": 1.634}, "Si": {"number": 3.532, "median_distance_angstrom": 2.35}}}, "notes_on_the_results": {"remarks": ["Cell 3 gave no response to a field. Its gap in r²SCAN is under 0.25 eV, which is too narrow for a finite field.", "Cell 4's response to a field is kept, but is doubtful. Its gap in r²SCAN is under 0.25 eV on the spectrum's finer mesh, and defect levels often inflate such a cell's ε∞, which here is 10.8.", "Where a cell's gap on that mesh is over 0.25 eV, ε∞ is 10.6, 10.0.", "HSE06's highest filled and lowest empty levels at Γ, which may be a defect's, lie 0.78, 1.39, 0.38, 0.66 eV apart in the cells. It puts the six levels on each side of the gap 0.40 eV further apart, on average, than r²SCAN does.", "The cells' own indices are 3.574, 3.732, 3.500.", "These cells' mean spectrum absorbs at the index's wavelength (α is about 90,000 cm⁻¹), so that figure is the real part."]}, "run_times": ["melt and quenches on learned NEPs in LAMMPS, and an anneal on PET-MAD-S 1.6, 6 runs (112 atoms): 8,024 to 8,156 s each on 4 vCPUs (AMD EPYC).", "r²SCAN+rVV10 relaxation in VASP, 6 runs (112 atoms): 428 to 1,404 s each on 16 vCPUs (AMD EPYC).", "r²SCAN response to a field in VASP, 3 runs (112 atoms): 1,863 to 3,261 s each on 16 vCPUs (AMD EPYC).", "r²SCAN+rVV10 force constants in VASP, 3 runs (112 atoms): 848 to 1,736 s each on 16 vCPUs (AMD EPYC, Intel Xeon).", "r²SCAN+rVV10 elastic constants in VASP, 6 runs (112 atoms): 836 to 2,418 s each on 16 vCPUs (AMD EPYC, Intel Xeon).", "HSE06 levels in VASP, 4 runs (112 atoms): 172 to 240 s each on 16 vCPUs (AMD EPYC, Intel Xeon).", "r²SCAN optical spectrum in VASP, 4 runs (112 atoms): 813 to 1,679 s each on 16 vCPUs (AMD EPYC).", "r²SCAN response to a field in VASP, with no result: 189 s on 16 vCPUs (AMD EPYC)."]}